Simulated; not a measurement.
{"material": "amorphous Y₃₅Si₃₀B₂₇Al₈ oxide", "nominal_atomic_percent": {"Al": 3.02, "B": 10.19, "O": 62.26, "Si": 11.32, "Y": 13.21}, "how_its_cells_were_made": "The learned potential PET-MAD-S 1.6 cooled 6 melts of about 98 atoms (starting temperature 3900 to 4400 K) at 110 to 120 K/ps, with its pressure corrected to DFT's, to 45% of their starting temperature, and then to 300 K in a few ps. VASP, in r²SCAN+rVV10 without spin, then relaxed each glass's atoms and volume at 0 K. Springs kept the hot anions from pairing. So fast a quench leaves more disorder than a real glass has, and the composition may really crystallise or unmix.", "cell": "Number 2 of 6. One cell's values scatter about the glass's.", "atoms_in_the_cell": {"Al": 3, "B": 10, "O": 61, "Si": 11, "Y": 13}, "structure": {"method": "A learned potential's quench, last relaxed in r²SCAN+rVV10 by our DFT code.", "cubic_cell_side_angstrom": 10.562, "positions_angstrom": {"Al": [[1.0, 2.25, 7.8], [9.6, 5.06, 5.86], [4.68, 0.49, 0.94]], "B": [[6.11, 2.55, 6.75], [6.18, 2.01, 9.82], [7.95, 6.41, 3.64], [5.94, 5.88, 0.1], [10.3, 7.28, 7.85], [8.12, 7.08, 6.86], [3.56, 6.35, 0.58], [1.76, 7.97, 1.36], [1.12, 3.65, 3.1], [9.68, 9.82, 4.43]], "O": [[5.76, 5.47, 9.37], [9.26, 0.16, 5.43], [9.25, 1.54, 1.27], [3.15, 0.16, 6.87], [7.52, 3.29, 2.03], [1.72, 8.74, 2.55], [7.21, 6.04, 0.55], [5.29, 9.68, 7.85], [6.6, 6.55, 3.49], [3.19, 10.56, 1.81], [8.76, 7.14, 2.82], [3.15, 4.15, 6.21], [5.13, 2.5, 9.21], [2.26, 3.58, 3.92], [9.24, 4.32, 7.49], [0.68, 5.26, 5.21], [8.39, 5.54, 4.62], [2.45, 7.96, 6.14], [3.57, 0.25, 9.76], [7.26, 6.04, 7.18], [6.16, 0.62, 10.31], [9.43, 3.98, 0.11], [3.65, 6.39, 8.0], [9.15, 3.19, 5.39], [2.99, 5.27, 0.01], [10.41, 8.72, 4.76], [6.73, 9.64, 4.55], [1.34, 0.69, 8.57], [4.36, 0.33, 3.97], [10.55, 8.7, 7.81], [1.03, 6.6, 7.97], [0.37, 2.53, 3.03], [4.93, 6.34, 0.91], [4.95, 7.05, 5.81], [3.83, 8.5, 3.89], [5.46, 3.71, 3.75], [1.72, 1.91, 0.43], [5.43, 1.53, 6.21], [5.06, 2.14, 1.53], [2.86, 8.72, 8.54], [1.08, 9.99, 0.18], [8.15, 9.34, 0.65], [9.49, 6.78, 6.63], [5.73, 9.95, 2.04], [2.92, 6.12, 4.36], [9.43, 6.93, 9.01], [1.32, 1.88, 6.15], [7.44, 2.16, 7.13], [7.37, 2.71, 10.04], [6.11, 8.5, 10.04], [6.69, 1.43, 3.46], [7.56, 8.28, 6.84], [1.79, 3.5, 8.71], [0.56, 7.43, 1.03], [1.94, 0.11, 4.17], [0.88, 4.79, 2.39], [9.59, 10.31, 3.15], [5.73, 3.83, 6.89], [9.85, 1.87, 7.85], [8.06, 10.09, 8.77], [2.99, 7.56, 0.91]], "Si": [[2.24, 4.78, 5.06], [3.76, 10.07, 8.18], [6.05, 2.75, 2.63], [8.47, 2.81, 0.72], [7.11, 9.8, 10.02], [5.9, 10.53, 3.57], [3.08, 9.85, 3.3], [3.59, 7.45, 5.06], [8.93, 2.8, 6.97], [2.41, 7.38, 7.72], [1.93, 0.6, 10.03]], "Y": [[1.13, 4.08, 0.17], [8.12, 5.17, 9.23], [6.04, 5.24, 5.2], [9.91, 8.89, 9.93], [6.8, 7.91, 1.74], [3.92, 4.23, 8.44], [7.17, 10.38, 6.63], [0.29, 7.01, 3.31], [5.64, 7.48, 8.03], [8.92, 1.81, 3.64], [3.31, 1.82, 5.33], [0.81, 0.52, 2.1], [0.93, 10.16, 6.37]]}}, "density": {"method": "The volume that VASP's r²SCAN+rVV10 gave after the learned potential's quench.", "known_error": "It was 4% from the measured density (root mean square) in 45 oxide glasses and dense films.", "g_per_cm3": 3.71}, "thermal_conductivity": {"method": "Calculated by the harmonic theory of Allen and Feldman, in r²SCAN+rVV10 without spin, by our plane-wave PAW DFT code. That relaxed the cell's atoms again at its volume, to 0.003 eV/Å, and found its force constants by perturbation theory, at 500 eV and Γ. They were interpolated to 4×4×4 wavevectors, with the long-ranged forces of the Born charges. A mode's diffusivity sums its couplings to the others by the heat flux, and we gave that sum's delta function a Gaussian's standard deviation of 1.4 meV, which is four spacings of the lower half of the modes. The modes have Bose–Einstein statistics, and the structure is frozen at every temperature. Anharmonicity, the long free paths of sound waves, any electrons' heat and a film's interfaces are left out.", "known_error": "It usually reads low, and it failed its check on films. For about 55 bulk oxide glasses at room temperature, it gave a median 0.8 of the measured value, and 0.65 to 1.1 for eight in ten. About a quarter of those were measured as diffusivities, which we multiplied by our own heat capacities. For 19 oxide and nitride films the median was 0.8 too, but that range was 0.5 to 1.6, and it predicted the changes between one laboratory's films no better than assuming none. In–Zn and In–Ga–Zn oxides read 0.45 to 0.75, and no oxide of Hf or Zr could be checked. Other temperatures are nearly unchecked, and the cold values can be much lower still, as Si₃N₄'s was at 100 K.", "at_300_k_w_per_m_k": 0.725, "along_x_y_and_z_at_300_k_w_per_m_k": [0.779, 0.711, 0.687], "by_temperature_w_per_m_k": {"100 K": 0.398, "150 K": 0.534, "200 K": 0.622, "250 K": 0.682, "300 K": 0.725, "400 K": 0.783, "500 K": 0.818, "600 K": 0.841}}, "dielectric_response": {"method": "Perturbation theory in r²SCAN+rVV10 by our DFT code, on a shifted 2×2×2 mesh, with the ions' part from the harmonic modes at Γ. One soft mode can dominate that part in a cell.", "known_error": "These weren't themselves checked against measurements. In 356 oxide cells both constants were a median 2% above those of a method in VASP, whose static constant erred by about 25% against measured oxides. That one was 1.6 to 1.8 times too high for five of nine films with much La or Zr, and only 0.4 to 0.6 of the four highest measured constants, those of Nb₂O₅, SrTa₂O₆, LaLuO₃ and a bismuth borate.", "electronic_dielectric_constant": 3.01, "static_dielectric_constant": 9.5, "mean_born_charges_e": {"Al": 2.89, "B": 2.21, "O": -1.88, "Si": 3.23, "Y": 3.72}}, "run_times": ["r²SCAN+rVV10 relaxation, perturbation theory with a field and Allen–Feldman sums in our DFT code (98 atoms): 383 s on 16 vCPUs (AMD EPYC)."]}